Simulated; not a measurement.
{"formula": "BaF2", "space_group": "Pnma", "property": "refractive index and optical absorption", "method": {"name": "r²SCAN by independent particles, moved to HSE06's gap, without excitons, local fields, phonons or spin–orbit coupling", "program": "dft", "known_error": "In our tests on 54 crystals with direct gaps over 1.2 eV, it missed the refractive index measured below the gap by 3% on average, while Abbe numbers were about a quarter too high, and absorption near the edge was often only half the measured."}, "notes": ["The onsets rest on HSE06's gap, which is too narrow in such halides, and leave out excitons, which lower a real edge and so take back part of that error. In our tests on five, that gap lay from 1.5 eV under the measured edge of absorption to 0.3 above it.", "The remaining notes are on the crystal's structure and ground state.", "A real form can lie above another if it is made at high pressure or temperature. DFT can also misrank two forms, as r²SCAN puts rutile above anatase, and hcp Co above bcc.", "The gap of a halide in r²SCAN is typically 25 to 35% too narrow, by our tests."], "values": {"refractive_index_at_long_wavelengths": 1.55, "electronic_permittivity": 2.42, "refractive_index_at_589_nm": 1.56, "refractive_index_at_589_nm_by_polarisation": {"along a": 1.56, "along b": 1.56, "along c": 1.57}, "birefringence_at_long_wavelengths": 0.004, "birefringence_at_589_nm": 0.004, "abbe_number": 91, "onset_of_direct_absorption_at_1_per_μm_eV": 9.36, "onset_above_band_gap_eV": 0.25, "onset_of_direct_absorption_at_10_per_μm_eV": 9.99, "direct_absorption_at_589_nm_per_μm": 0, "efficiency_of_an_ideal_solar_cell_0.5_μm_thick_by_direct_absorption_percent": 0.0}, "measured": ["Measured on BaF2 (fluorite, Fm-3m): electronic permittivity 2.15 (298 K).", "Measured on BaF2 (Fm-3m): electronic permittivity 2.16.", "Measured: refractive index 1.518 (PbCl2 type, at 589 nm).", "Measured: refractive index 1.518 (at 589 nm, 9-coordinate polymorph).", "Measured: refractive index 1.518 (9-coordinated Ba, at 589 nm, mean over crystal directions if anisotropic)."], "structure": {"cell": {"a": 6.692, "b": 4.042, "c": 7.929}, "sites": [["Ba", "4c", 0.2492, 0.25, 0.1161], ["F", "4c", 0.3578, 0.25, 0.4308], ["F", "4c", 0.4699, 0.25, 0.8305]], "relaxed_in": "r²SCAN", "starting_structure": "a calculated one from the Materials Project"}, "ground_state": {"method": "r²SCAN", "program": "dft", "energy_above_hull_meV_per_atom": 20, "magnetic_order": "none"}, "notes_on_the_results": {"notes": ["Every transition is moved up by 1.37 eV, which makes the least direct gap 9.12 eV, as in HSE06. That is also its band gap.", "The transition across r²SCAN's least direct gap, at Γ, is forbidden or nearly so: its Kane energy 2|p|²/m is under 0.01 eV. The first transition at that point whose mean Kane energy is 1 eV or more lies 0.24 eV higher.", "The polarisations' onsets lie close together: their spread, from where one reaches 1 per μm to where all do, is 0.05 eV.", "Up to 16 eV, the mean ε₂, smoothed, has peaks of 3.7 at 11.2 eV and 1.7 at 15.1 eV.", "The remaining notes are on the crystal's structure and ground state.", "The crystal lies 20 meV per atom above another structure of this formula, a measured one (COD 9009004) in space group Fm-3m."]}, "run_times": {"this_property": ["HSE06 single point (12 atoms, 45 k-points): 10 s on 16 vCPUs (AMD EPYC).", "r²SCAN single point with independent-particle optics, 2 runs (12 atoms, 90 k-points): 10 s (1 k-point for the optics, 55 empty bands) and 3.5 min (73 empty bands) on 4 vCPUs (AMD EPYC).", "Together these used 17 vCPU-minutes."]}}